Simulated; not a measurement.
{"formula": "Sr6SeS5", "space_group": "C2/m", "property": "self-trapping of a carrier as a small polaron", "of": {"carrier": "electron"}, "method": {"name": "r²SCAN+rVV10 supercell at one k-point, searched from several distortions in PBEsol, with the carrier's self-interaction avoided by taking its energy from an orbital of the distorted, neutral cell and its forces from a run with a twentieth of it", "program": "VASP 6.6.1, with our DFT code for the permittivities", "known_error": "In 34 cases in oxides and halides, of which only three were free holes, it agreed with measurement on whether a carrier traps itself."}, "notes": ["A starting distortion around a single atom was calculated for Sr, and for no other element.", "Only a few of the crystal's bonds and sites were distorted, so a trap elsewhere isn't ruled out.", "The remaining notes are on the crystal's structure and ground state.", "The gap in r²SCAN+rVV10 is typically 20 to 30% too narrow, by our tests."], "structure": {"cell": {"a": 7.416, "b": 12.844, "c": 7.414, "beta": 109.48}, "sites": [["Sr", "4i", 0.2543, 0, 0.7466], ["Sr", "8j", 0.2464, 0.3306, 0.7477], ["Se", "2a", 0, 0, 0], ["S", "2d", 0, 0.5, 0.5], ["S", "4g", 0, 0.3333, 0], ["S", "4h", 0, 0.1659, 0.5]], "relaxed_in": "r²SCAN+rVV10", "starting_structure": "a calculated one from the Alexandria database"}, "values": {"trapping_energy_eV": 0.0}, "ground_state": {"method": "r²SCAN+rVV10", "program": "our DFT code", "energy_above_hull_meV_per_atom": 4, "magnetic_order": "none"}, "notes_on_the_results": {"notes": ["The supercell has 48 atoms, and its images lie 11.3 Å apart. In that cell, at one mean-value k-point, away from Γ, VASP relaxed three starting distortions with PBEsol, in which none bound the electron, and then the likeliest of them with r²SCAN+rVV10. In r²SCAN+rVV10, at that k-point, the undistorted cell's lowest empty orbital is 89% on Sr and 8% on S, counting only what lies within spheres about the atoms, which would miss much of it if it is s-like.", "No self-trapped electron was found. From the likeliest starting structure it spread too far to count as localised in both functionals, even when the forces that it exerts on the atoms were artificially increased. So the trapping energy is given as 0. A large polaron, wider than the cell, isn't ruled out."]}, "run_times": {"this_property": ["Our DFT code, r²SCAN single point, 2 runs (12 atoms): 9 s (3×3×3 k-mesh) and 21 s (5×5×5 k-mesh) on 4 vCPUs (AMD EPYC).", "Our DFT code, r²SCAN single point with band energies (12 atoms, 3×3×3 k-mesh, bands at 77 k-points): 9 s on 16 vCPUs (AMD EPYC).", "Our DFT code, r²SCAN single point with band energies, 2 runs (12 atoms, 3×3×3 k-mesh): 11 s (bands at 17 k-points) and 13 s (bands at 18 k-points) on 4 vCPUs (AMD EPYC).", "Our DFT code, r²SCAN DFPT Γ-point phonons, permittivity and Born charges with their ground state (12 atoms, 3×3×3 k-mesh, further k-points of its own for the field's response): 36 s on 16 vCPUs (AMD EPYC)."]}}